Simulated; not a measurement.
{"material": "I4/mmm Mn₃Ga(001) on P6₃/mmc La(0001)", "family": "joints between two conductors", "design": {"substrate": "La", "film": "Mn3Ga", "fit": 1}, "method": "Our DFT code. r²SCAN+rVV10 with PAW at 480 eV and a dipole correction, on two stoichiometric slabs that meet at one interface, in vacuum. Each slab is about 12 Å thick. The learned potential PET-MAD, with D3, thins the strained film, relaxes each slab's far face, and searches the placings of a few stored endings. It moves a magnetic metal, and some other magnets, only as a whole, and those thin as a usual metal does. For up to three pairs of endings, DFT then relaxes up to 6 Å on each side of the interface, with the rest of the film rigid, and the same atoms of each slab alone. The values are those of the pair with the highest work of separation less the cost of its two cuts, which is the potential's less what the bare slabs gain in DFT. The crystals were relaxed once beforehand in VASP's r²SCAN+rVV10, and PET-MAD ranked their faces.", "check_against_measurements": {"summary": "The works were compared with published values for 30 pairs. The 6 pairs of solid elements, whose values rest on estimated surface energies, were 0.27 J/m² off (root mean square), but the 24 of a metal on a carbide, nitride or boride, mostly measured as liquid drops and then raised by 28% (the median by which the solid metals' calculated surface energies exceed their liquids' measured surface tensions), were 1.3 J/m² too high on average, and their differences hardly beat predicting none (1.15 against 1.26 J/m²). The work functions of 41 faces, nearly all of elements, were 0.31 eV off, and 0.11 eV too low on average. Works between other compounds, and the distance, are unchecked. About a fifth of the library was added after this comparison: most of its magnets, ordered alloys and semimetals, every crystal of over 24 atoms, and those with Pr, Nd or a noble gas.", "properties": {"work of separation": {"bar": "missed, with an error in a change of 1.18 J/m², against a bar of 0.45 and 1.44 for predicting no change", "least_change_taken_as_resolved": "1.45 J/m²"}, "contact potential": {"bar": "missed, with an error in a change of 0.41 eV, against a bar of 0.30 and 0.82 for predicting no change", "least_change_taken_as_resolved": "0.45 eV"}}}, "no_result": "The electrons did not reach self-consistency.", "run_times": ["structure search with the learned potential PET-MAD and D3 (104 atoms): 201 s on 16 vCPUs (AMD EPYC).", "r²SCAN+rVV10 relaxation of a slab in our DFT code, 7 runs (80 to 104 atoms): 126 to 10,242 s each on 16 vCPUs (Intel Xeon).", "a step, with no result: 28,351 s on 16 vCPUs (Intel Xeon).", "r²SCAN+rVV10 single point of a slab in our DFT code, 3 runs (80 to 104 atoms): 23 to 915 s each on 60 vCPUs (AMD EPYC, Intel Xeon).", "r²SCAN+rVV10 relaxation of a slab in our DFT code (24 atoms): 353 s on 16 vCPUs (Intel Xeon).", "r²SCAN+rVV10 single point of a slab in our DFT code (24 atoms): 113 s on 16 vCPUs (Intel Xeon)."]}